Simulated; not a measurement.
{"formula": "CdZn3Se4", "space_group": "P-4m2", "property": "quasiparticle band gap", "method": {"name": "G₀W₀ from r²SCAN, without phonons or spin–orbit coupling, but for the values that name the coupling", "program": "dft", "known_error": "In our tests on 44 semiconductors without heavy atoms, none an oxide, G₀W₀ from r²SCAN missed the measured band gap by 0.15 eV on average, and was more often too wide."}, "notes": ["For the gap with spin–orbit coupling, each band edge is moved as the coupling moves it in r²SCAN.", "The DFT code gives the quasiparticle levels, and our own scripts extrapolate them in plane waves and k-points and interpolate them onto a denser mesh of k-points."], "structure": {"cell": {"a": 4.051, "c": 11.604}, "sites": [["Cd", "1a", 0, 0, 0], ["Zn", "1d", 0, 0, 0.5], ["Zn", "2f", 0.5, 0.5, 0.2616], ["Se", "2g", 0, 0.5, 0.1432], ["Se", "2g", 0, 0.5, 0.6192]], "relaxed_in": "r²SCAN+rVV10", "starting_structure": "a calculated one from the Alexandria database"}, "values": {"band_gap_eV": 2.36, "gap_type": "direct", "valence_top_at": "Γ", "conduction_bottom_at": "Γ", "least_direct_gap_eV": 2.36, "numerical_error_eV": 0.06, "quasiparticle_weight_at_valence_top": 0.78, "quasiparticle_weight_at_conduction_bottom": 0.81, "gap_between_the_same_states_in_r²SCAN_eV": 1.59, "gap_between_the_same_states_with_bare_exchange_eV": 7.9, "band_gap_with_spin_orbit_eV": 2.24, "least_direct_gap_with_spin_orbit_eV": 2.24}, "measured": ["Measured on Zn3CdSe4 (alloy, F-43m): band gap 2.46 eV (film, 15 K, photoluminescence)."], "ground_state": {"method": "r²SCAN+rVV10", "program": "dft", "energy_above_hull_meV_per_atom": 10, "band_gap_eV": 1.54, "magnetic_order": "none"}, "notes_on_the_results": {"notes": ["G₀W₀ starts from r²SCAN without rVV10, whose gap on this structure is 1.59 eV.", "On 72 k-points, with the screening and the empty bands cut off at 100 eV, G₀W₀'s gap is an unconverged 2.32 eV. Extrapolating the mesh, from 36 and 72 points, changes that by +0.02 eV. Extrapolating the basis, by runs with harder PAW files and cutoffs of up to 260 eV on a coarser mesh, and by a remainder that is fitted to higher cutoffs in small cells, changes it by +0.02 eV. The numerical error is about ±0.06 eV, mostly from the basis."]}, "run_times": {"this_property": ["G₀W₀@r²SCAN quasiparticle energies with their ground state, 6 runs (8 atoms): from 10 s (4 k-points, 492 bands, 100 eV screening cutoff) to 69 s (4 k-points, 1,885 bands, 260 eV screening cutoff) on 4 vCPUs (AMD EPYC), summing to 3.4 min.", "G₀W₀@r²SCAN quasiparticle energies with their ground state (8 atoms, 72 k-points, 492 bands, 100 eV screening cutoff): 53 s on 16 vCPUs (AMD EPYC).", "r²SCAN+rVV10 single point with band energies (8 atoms, 50 k-points, bands at 15 k-points): 14 s on 4 vCPUs (AMD EPYC).", "r²SCAN single point, 2 runs (8 atoms): 9 s (50 k-points) and 14 s (196 k-points) on 4 vCPUs (AMD EPYC).", "r²SCAN single point with band energies, 2 runs (8 atoms, 50 k-points): 7 s (bands at 3 k-points) and 16 s (bands at 58 k-points) on 4 vCPUs (AMD EPYC).", "r²SCAN+SOC single point with band energies (8 atoms, 50 k-points, with a search for the band edges over many further k-points): 14 s on 16 vCPUs (AMD EPYC).", "Together these used 35 vCPU-minutes."]}}